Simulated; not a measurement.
{"formula": "Fe2B2O5", "space_group": "P-1", "property": "cell", "units": {"volume": "Å³ per atom", "a": "Å", "b": "Å", "c": "Å", "α": "degrees", "β": "degrees", "γ": "degrees"}, "notes": ["A calculated cell leaves out zero-point and thermal expansion, unless its method names them.", "The starting structure is a calculated one from the Materials Project, with 18 atoms in the primitive cell.", "The ground states with a U are in r²SCAN+U (U = 2.5 eV on Fe) and PBE+U (U = 3.5 eV on Fe).", "Each ground state has the lowest of a few collinear magnetic orders, which needn't be the real crystal's.", "A method without structure_from relaxed the crystal itself. Its time sums all of its runs on this crystal, with any search of magnetic orders. A method with structure_from starts from that ground state, whose runs its time leaves out, and so does one with relaxed_again_from, which then relaxes the crystal by its own method. Runs on elements and free atoms, which many crystals share, are mostly left out too. Machines differ, so like runs' times can differ severalfold. K-points are counted before symmetry."], "caution": "Some of these results are doubtful; see the notes after them.", "calculated": {"the local density approximation": [{"method": "LDA", "program": "our DFT code", "values": {"volume": 9.06, "a": 3.003, "b": 6.399, "c": 8.715, "α": 102.37, "β": 88.17, "γ": 94.53}, "magnetic_order": "antiferromagnetic", "vCPU_hours": 3.5, "longest_run": "Our DFT code, LDA single point with band energies (36 atoms, 300 k-points, bands at 227 k-points, spin-polarised): 63 s on 16 vCPUs (AMD EPYC)"}], "GGAs": [{"method": "AM05", "program": "VASP 6.6.1", "values": {"volume": 9.53, "a": 3.068, "b": 6.501, "c": 8.842, "α": 102.84, "β": 88.64, "γ": 94.08}, "magnetic_order": "antiferromagnetic"}, {"method": "BLYP", "program": "our DFT code", "notes": ["The ground state's runs didn't search the filling of the open d or f shell, so a state of lower energy, perhaps with a gap, may have been missed."], "values": {"volume": 10.4, "a": 3.219, "b": 6.427, "c": 9.328, "α": 103.92, "β": 90.17, "γ": 92.05}, "magnetic_order": "antiferromagnetic", "vCPU_hours": 6.1, "longest_run": "Our DFT code, BLYP relaxation (72 atoms, 72 k-points, spin-polarised, 11 steps): 3.0 min on 16 vCPUs (AMD EPYC)"}, {"method": "PBE", "program": "VASP 6.6.1", "values": {"volume": 9.91, "a": 3.142, "b": 6.536, "c": 8.945, "α": 103.09, "β": 88.6, "γ": 94.14}, "magnetic_order": "antiferromagnetic"}, {"method": "PBE", "program": "our DFT code", "values": {"volume": 9.92, "a": 3.141, "b": 6.542, "c": 8.948, "α": 103.12, "β": 88.62, "γ": 94.13}, "magnetic_order": "antiferromagnetic", "vCPU_hours": 2.4, "longest_run": "Our DFT code, PBE single point with band energies (36 atoms, 120 k-points, bands at 201 k-points, spin-polarised): 57 s on 16 vCPUs (AMD EPYC)"}, {"method": "PBEsol", "program": "our DFT code", "values": {"volume": 9.45, "a": 3.061, "b": 6.479, "c": 8.823, "α": 102.71, "β": 88.26, "γ": 94.38}, "magnetic_order": "antiferromagnetic", "vCPU_hours": 2.7, "longest_run": "Our DFT code, PBEsol single point with band energies (36 atoms, 132 k-points, bands at 227 k-points, spin-polarised): 65 s on 16 vCPUs (AMD EPYC)"}, {"method": "PBEsol", "program": "VASP 6.6.1", "values": {"volume": 9.44, "a": 3.06, "b": 6.474, "c": 8.816, "α": 102.66, "β": 88.27, "γ": 94.43}, "magnetic_order": "antiferromagnetic"}, {"method": "revPBE", "program": "our DFT code", "values": {"volume": 10.23, "a": 3.184, "b": 6.603, "c": 9.028, "α": 103.4, "β": 88.91, "γ": 93.88}, "magnetic_order": "antiferromagnetic", "vCPU_hours": 2.9, "longest_run": "Our DFT code, revPBE relaxation (18 atoms, 216 k-points, spin-polarised, 14 steps): 77 s on 16 vCPUs (Intel Xeon)"}, {"method": "RPBE", "program": "our DFT code", "values": {"volume": 10.35, "a": 3.199, "b": 6.625, "c": 9.059, "α": 103.53, "β": 89.08, "γ": 93.76}, "magnetic_order": "antiferromagnetic", "vCPU_hours": 3.4, "longest_run": "Our DFT code, RPBE relaxation (18 atoms, 216 k-points, spin-polarised, 17 steps): 60 s on 16 vCPUs (AMD EPYC)"}], "GGAs with dispersion forces": [{"method": "BEEF-vdW", "program": "VASP 6.6.1", "values": {"volume": 10.53, "a": 3.356, "b": 6.154, "c": 9.461, "α": 103.89, "β": 91.48, "γ": 91.88}, "magnetic_order": "antiferromagnetic"}, {"method": "optB86b-vdW", "program": "VASP 6.6.1", "values": {"volume": 9.62, "a": 3.097, "b": 6.485, "c": 8.864, "α": 102.61, "β": 88.03, "γ": 94.68}, "magnetic_order": "antiferromagnetic"}, {"method": "optB88-vdW", "program": "VASP 6.6.1", "values": {"volume": 9.74, "a": 3.126, "b": 6.482, "c": 8.899, "α": 102.71, "β": 88.05, "γ": 94.62}, "magnetic_order": "antiferromagnetic"}, {"method": "PBE+D3", "program": "our DFT code", "caution": "Some of these results are doubtful; see the notes after them.", "values": {"volume": 9.8, "a": 3.138, "b": 6.485, "c": 8.917, "α": 102.8, "β": 88.05, "γ": 94.66}, "magnetic_order": "antiferromagnetic", "vCPU_hours": 2.6, "longest_run": "Our DFT code, PBE+D3 relaxation (18 atoms, 216 k-points, spin-polarised, 14 steps): 84 s on 16 vCPUs (AMD EPYC)"}, {"method": "rev-vdW-DF2", "program": "VASP 6.6.1", "values": {"volume": 9.65, "a": 3.104, "b": 6.483, "c": 8.877, "α": 102.67, "β": 88.1, "γ": 94.58}, "magnetic_order": "antiferromagnetic"}, {"method": "revPBE+D3", "program": "our DFT code", "caution": "Some of these results are doubtful; see the notes after them.", "values": {"volume": 9.79, "a": 3.142, "b": 6.479, "c": 8.91, "α": 102.63, "β": 87.67, "γ": 95.08}, "magnetic_order": "antiferromagnetic", "vCPU_hours": 3.1, "longest_run": "Our DFT code, revPBE+D3 relaxation (18 atoms, 240 k-points, spin-polarised, 16 steps): 69 s on 16 vCPUs (AMD EPYC)"}, {"method": "rVV10", "program": "VASP 6.6.1", "values": {"volume": 9.93, "a": 3.164, "b": 6.492, "c": 8.95, "α": 102.74, "β": 87.99, "γ": 94.72}, "magnetic_order": "antiferromagnetic"}, {"method": "vdW-DF-cx", "program": "VASP 6.6.1", "values": {"volume": 9.5, "a": 3.072, "b": 6.48, "c": 8.835, "α": 102.51, "β": 87.97, "γ": 94.78}, "magnetic_order": "antiferromagnetic"}, {"method": "vdW-DF2", "program": "VASP 6.6.1", "values": {"volume": 10.86, "a": 3.421, "b": 6.163, "c": 9.539, "α": 103.37, "β": 91.89, "γ": 92.02}, "magnetic_order": "antiferromagnetic"}, {"method": "vdW-DF3-opt2", "program": "VASP 6.6.1", "values": {"volume": 9.6, "a": 3.097, "b": 6.472, "c": 8.862, "α": 102.63, "β": 88.04, "γ": 94.63}, "magnetic_order": "antiferromagnetic"}], "meta-GGAs": [{"method": "LAK", "program": "VASP 6.6.1", "values": {"volume": 10.3, "a": 3.344, "b": 6.116, "c": 9.354, "α": 104.01, "β": 91, "γ": 91.68}, "magnetic_order": "antiferromagnetic"}, {"method": "MS2", "program": "VASP 6.6.1", "values": {"volume": 10.01, "a": 3.282, "b": 6.083, "c": 9.31, "α": 104.03, "β": 90.62, "γ": 91.82}, "magnetic_order": "antiferromagnetic"}, {"method": "revTPSS", "program": "VASP 6.6.1", "values": {"volume": 10.01, "a": 3.215, "b": 6.163, "c": 9.394, "α": 104.46, "β": 90.36, "γ": 91.46}, "magnetic_order": "antiferromagnetic"}, {"method": "r²SCAN", "program": "our DFT code", "values": {"volume": 9.99, "a": 3.254, "b": 6.124, "c": 9.314, "α": 104.24, "β": 90.38, "γ": 91.63}, "magnetic_order": "antiferromagnetic", "vCPU_hours": 3.2, "H100_GPU_hours": 0.0035, "longest_run": "Our DFT code, r²SCAN single point (36 atoms, 120 k-points, spin-polarised): 2.0 min on 4 vCPUs (Intel Xeon 6975P-C)"}, {"method": "r²SCAN", "program": "VASP 6.6.1", "values": {"volume": 10.0, "a": 3.263, "b": 6.114, "c": 9.308, "α": 104.12, "β": 90.45, "γ": 91.73}, "magnetic_order": "antiferromagnetic"}, {"method": "r²SCAN+D3", "program": "our DFT code", "caution": "Some of these results are doubtful; see the notes after them.", "values": {"volume": 9.87, "a": 3.222, "b": 6.122, "c": 9.291, "α": 104.14, "β": 90.08, "γ": 91.72}, "magnetic_order": "antiferromagnetic", "vCPU_hours": 3.7, "longest_run": "Our DFT code, r²SCAN+D3 single point with band energies (36 atoms, 120 k-points, bands at 227 k-points, spin-polarised): 3.3 min on 16 vCPUs (Intel Xeon)"}, {"method": "r²SCAN+D4", "program": "our DFT code", "values": {"volume": 9.9, "a": 3.229, "b": 6.121, "c": 9.297, "α": 104.1, "β": 90.1, "γ": 91.68}, "magnetic_order": "antiferromagnetic", "vCPU_hours": 3.4, "longest_run": "Our DFT code, r²SCAN+D4 single point with band energies (36 atoms, 120 k-points, bands at 227 k-points, spin-polarised): 68 s on 16 vCPUs (AMD EPYC)"}, {"method": "r²SCAN+rVV10", "program": "our DFT code", "values": {"volume": 9.86, "a": 3.218, "b": 6.126, "c": 9.289, "α": 104.11, "β": 89.96, "γ": 91.74}, "magnetic_order": "antiferromagnetic", "vCPU_hours": 3.6, "longest_run": "Our DFT code, r²SCAN+rVV10 single point (36 atoms, 120 k-points, spin-polarised): 98 s on 16 vCPUs (Intel Xeon)"}], "functionals with a Hubbard U": [{"method": "PBE+U", "program": "our DFT code", "values": {"volume": 10.54, "a": 3.333, "b": 6.182, "c": 9.511, "α": 104.19, "β": 91.51, "γ": 91.61}, "magnetic_order": "antiferromagnetic", "vCPU_hours": 2.2, "longest_run": "Our DFT code, PBE+U search for the lowest filling of the orbitals (18 atoms, 20 k-points, spin-polarised, light settings): 61 s on 4 vCPUs (AMD EPYC)"}, {"method": "r²SCAN+U", "program": "our DFT code", "values": {"volume": 10.13, "a": 3.265, "b": 6.134, "c": 9.395, "α": 104.11, "β": 90.67, "γ": 91.83}, "magnetic_order": "antiferromagnetic", "vCPU_hours": 2.6, "H100_GPU_hours": 0.0027, "longest_run": "Our DFT code, r²SCAN+U search for the lowest filling of the orbitals (18 atoms, 20 k-points, spin-polarised, light settings): 3.7 min on 4 vCPUs (Intel Xeon 6975P-C)"}], "hybrid functionals": [{"method": "B3LYP", "program": "our DFT code", "values": {"volume": 10.43, "a": 3.349, "b": 6.132, "c": 9.431, "α": 103.89, "β": 91.76, "γ": 91.52}, "magnetic_order": "antiferromagnetic", "vCPU_hours": 20, "H100_GPU_hours": 0.0035, "longest_run": "Our DFT code, B3LYP single point (36 atoms, 32 k-points, spin-polarised): 17 min on 32 vCPUs (AMD EPYC)"}, {"method": "HSE06", "program": "our DFT code", "values": {"volume": 10.13, "a": 3.281, "b": 6.127, "c": 9.37, "α": 104.32, "β": 91.12, "γ": 91.53}, "magnetic_order": "antiferromagnetic", "vCPU_hours": 25, "H100_GPU_hours": 0.0045, "longest_run": "Our DFT code, HSE06 single point (36 atoms, 32 k-points, spin-polarised): 26 min on 32 vCPUs (Intel Xeon)"}, {"method": "HSE06+D3", "program": "our DFT code", "caution": "Some of these results are doubtful; see the notes after them.", "values": {"volume": 9.87, "a": 3.229, "b": 6.103, "c": 9.309, "α": 104.21, "β": 90.48, "γ": 91.84}, "magnetic_order": "antiferromagnetic", "vCPU_hours": 15, "longest_run": "Our DFT code, HSE06+D3 single point (36 atoms, 32 k-points, spin-polarised): 8.2 min on 32 vCPUs (AMD EPYC)"}, {"method": "HSEsol", "program": "our DFT code", "values": {"volume": 9.81, "a": 3.224, "b": 6.096, "c": 9.281, "α": 104.36, "β": 90.49, "γ": 91.7}, "magnetic_order": "antiferromagnetic", "vCPU_hours": 83, "H100_GPU_hours": 0.0035, "longest_run": "Our DFT code, HSEsol relaxation (36 atoms, 32 k-points, spin-polarised, 8 steps): 86 min on 32 vCPUs (AMD EPYC)"}, {"method": "PBE0", "program": "our DFT code", "values": {"volume": 10.12, "a": 3.279, "b": 6.126, "c": 9.368, "α": 104.31, "β": 91.07, "γ": 91.56}, "magnetic_order": "antiferromagnetic", "vCPU_hours": 18, "H100_GPU_hours": 0.0035, "longest_run": "Our DFT code, PBE0 single point (36 atoms, 32 k-points, spin-polarised): 9.3 min on 32 vCPUs (AMD EPYC)"}, {"method": "r²SCAN0", "program": "our DFT code", "values": {"volume": 9.94, "a": 3.244, "b": 6.103, "c": 9.326, "α": 104.23, "β": 90.63, "γ": 91.77}, "magnetic_order": "antiferromagnetic", "vCPU_hours": 20, "H100_GPU_hours": 0.0035, "longest_run": "Our DFT code, r²SCAN0 single point (36 atoms, 32 k-points, spin-polarised): 13 min on 32 vCPUs (AMD EPYC)"}, {"method": "r²SCANh", "program": "our DFT code", "values": {"volume": 9.97, "a": 3.255, "b": 6.109, "c": 9.317, "α": 104.16, "β": 90.53, "γ": 91.75}, "magnetic_order": "antiferromagnetic", "vCPU_hours": 20, "H100_GPU_hours": 0.0035, "longest_run": "Our DFT code, r²SCANh single point (36 atoms, 32 k-points, spin-polarised): 14 min on 32 vCPUs (Intel Xeon)"}]}, "without_a_value": [{"methods": ["SCAN in VASP"], "why": "Our set-up doesn't run it."}, {"methods": ["r²SCAN in ABINIT"], "why": "It gave no result. It was stopped before it finished."}, {"methods": ["r²SCAN-L in VASP"], "why": "Our set-up doesn't run it."}, {"methods": ["OFR2 in VASP"], "why": "Our set-up doesn't run it."}], "notes_on_the_results": {"notes_on_several_methods": [{"methods": ["PBE+D3", "revPBE+D3", "r²SCAN+D3", "HSE06+D3"], "note": "D3's coefficients change steeply with this crystal's size, which may have given it a false cell, energy, modulus or magnetic order."}]}}